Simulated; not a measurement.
{"formula": "LaScZn2", "space_group": "Fm-3m", "property": "relaxed structure and formation energy", "method": {"name": "r²SCAN", "program": "dft", "known_error": "On alloys and other crystals with few anions or none in our tests, it missed measured formation enthalpies by 0.05 eV per atom and volumes by 1.5% on average. Its competing phases and elements may have used any of our builds. Put on one zero, their energies agreed within 0.13 meV per atom in nine of ten, but about one magnetic run in fifty ended in another state."}, "notes": ["A learned potential took the relaxation's first steps, and DFT finished it. No distortion of lower symmetry was looked for, except any that an order of spins or orbitals brings, so the crystal may be unstable against one.", "The hull is built from a list of measured and predicted phases of these elements, in the same method. Most of those were relaxed by a learned potential and then loosely by DFT, which in a few left the potential's cell as it was.", "In our tests the cohesive energies of 22 transition metals missed by 0.4 eV per atom on average, and a compound carries its elements' errors in proportion.", "The states at the Fermi level are averaged over about 0.1 eV.", "The formation energy is relative to double hcp La, hcp Sc (ferromagnetic in r²SCAN, unlike the real metal; the moments lower that metal by about 40 meV per Sc atom) and hcp Zn.", "Our list of phases has no other structure of this formula, so none was compared."], "caution": "Some of these results are doubtful; see the notes after them.", "values": {"formation_energy_eV_per_atom": -0.294, "energy_above_hull_meV_per_atom": 74, "cohesive_energy_eV_per_atom": 3.02, "band_gap_eV": 0.0, "states_at_fermi_level_per_eV_per_atom": 1.04, "unenhanced_sommerfeld_coefficient_mJ_per_K2_per_mol_of_atoms": 2.44, "density_g_per_cm3": 5.74, "volume_Å3_per_atom": 22.75, "magnetic_order": "ferromagnetic", "kind_of_order_is_decided_in_this_method": false, "net_moment_μB_per_formula_unit": 0.45, "dimensions_of_bonding": 3, "is_polar": false, "nearest_neighbours_Å": {"La–Zn": 3.09, "Sc–Zn": 3.09}, "neighbours": {"La": "8 Zn at 3.09 Å and 6 Sc at 3.57 Å", "Sc": "8 Zn at 3.09 Å and 6 La at 3.57 Å", "Zn": "4 Sc at 3.09 Å and 4 La at 3.09 Å"}, "shortest_distances_of_other_pairs_Å": {"Zn–Zn": 3.57}, "lowest_mixture_of_other_formulas": [{"formula": "LaZn", "space_group": "Pm-3m", "share_of_atoms": 0.5, "formation_energy_eV_per_atom": -0.329, "structure_is_from": "the Materials Project"}, {"formula": "ScZn", "space_group": "Pm-3m", "share_of_atoms": 0.5, "formation_energy_eV_per_atom": -0.407, "structure_is_from": "the Materials Project"}], "energy_above_that_mixture_meV_per_atom": 74}, "structure": {"cell": {"a": 7.14}, "sites": [["La", "4a", 0, 0, 0], ["Sc", "4b", 0.5, 0.5, 0.5], ["Zn", "8c", 0.25, 0.25, 0.25]], "relaxed_in": "r²SCAN", "before_relaxation": {"source": "a calculated one from the Alexandria database", "space_group": "Fm-3m", "cell": {"a": 7.161}, "sites": [["La", "4a", 0, 0, 0], ["Sc", "4b", 0.5, 0.5, 0.5], ["Zn", "8c", 0.25, 0.25, 0.25]]}}, "notes_on_the_results": {"notes": ["The relaxed crystal is itself among the listed phases, one built by analogy with a form of ErScZn₂.", "The magnetic order is undecided, since the lowest states are too close to rank with confidence. DFT often gives a metal weak moments that the real one lacks, so this one's may not be real."]}, "run_times": {"relaxation_and_ground_state": ["The learned potential PET-MAD, first guess at the structure, which DFT may not use (4 atoms): 16 s on 4 vCPUs (Intel Xeon).", "r²SCAN single point, 7 runs: from 4 s (4 atoms, 5×5×5 k-mesh, spin-polarised) to 15 s (8 atoms, 256 k-points, spin-polarised, light settings) on 4 vCPUs (Intel Xeon), summing to 63 s.", "r²SCAN relaxation, 3 runs (4 atoms, 4 steps): from 9 s (432 k-points, spin-polarised) to 19 s (13×13×13 k-mesh) on 4 vCPUs (Intel Xeon), summing to 38 s.", "r²SCAN relaxation (4 atoms, 13×13×13 k-mesh, spin-polarised, 4 steps): 6 s on 16 vCPUs (AMD EPYC).", "r²SCAN single point with band energies (4 atoms, 13×13×13 k-mesh, bands at 96 k-points, spin-polarised): 17 s on 4 vCPUs (Intel Xeon).", "Together these used 11 vCPU-minutes."]}}